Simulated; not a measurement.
{"conductor": "CoSi2 (fluorite)", "space_group": "Fm-3m (225)", "shape": "a free-standing (110) film", "atoms_in_the_bare_cut's_repeat": "Co6Si12", "cover_on_the_upper_face": "N", "nominal_thickness_nm_at_r²SCAN's_lattice": 1.13, "series": ["The (110) films of CoSi2 (fluorite), with N on the upper face", "Covers on the 1.13 nm (110) film of CoSi2 (fluorite)"], "about": "The ballistic conductance counts the channels that are open along the current, with the atoms at rest. It's the most that this perfect periodic structure could pass, with ideal contacts, and isn't a resistivity: a real line conducts far less once it's longer than a mean free path, and roughness can scatter its surface's states most.", "method": "Plane-wave PAW DFT in VASP, in r²SCAN, PBEsol and RPBE, at 450 eV, with the datasets N, Si and Co, about 13 Å of vacuum and no dipole correction. The structure is r²SCAN's, and in PBEsol and RPBE it's scaled evenly to that method's own bulk volume, without being relaxed again. The self-consistent run, which gives the work function, has a Gaussian smearing of 0.06 eV, and k-points that span 60 Å or more. In its fixed potential we took the bands and their slopes at 908 k-points in r²SCAN, on a mesh that is 3 times as fine near the Fermi level. Our own script then continued each level linearly across its cell of that mesh, found the chemical potential at 300 K, and averaged the number of open channels over the electrons' energies. The bulk's values are calculated likewise, along the same direction. The nominal thickness is that of a layer that holds the conductor's atoms at the bulk's mean volume for an atom. The adsorption energy is over the bare film and half of a molecule of N2, at 0 K and with no zero-point energy, so a negative one binds. 1 fΩ m² is 10⁻¹⁵ Ω m², and one quantum is 77.5 µS.", "structure_found_by": "It's a flat cut through the crystal. It keeps r²SCAN's bulk lattice along its plane, in the shortest repeat. PBEsol relaxed all its atoms, both as cut and from a shaken start with no symmetry. The shaken one ended no lower, to within 7 meV, so r²SCAN then relaxed the other. Longer repeats and other packings weren't searched, so it needn't be the lowest form, and a real film might reconstruct or break up. One N atom in each repeat was then set on the upper face at 6 places in turn, and the whole film was shaken and relaxed in PBEsol. Those ended up to 2.20 eV apart, and r²SCAN relaxed the lowest, in any symmetry that it nearly had and that cost it no energy. It did the same for the next that was over 0.02 eV higher, and this is the lower of the two. Other coverages, other orders and starts beneath the face weren't tried. The cover has one atom in each repeat of the bare film, or 5.0 per nm². It's perfectly ordered, so it changes the bands but scatters nothing. Its atoms lie 3.8 Å apart, in rows that are 5.3 Å apart and run at 0° to [1-10] and 90° to [001]. r²SCAN's relaxation has 0.1 eV of smearing, and k-points that span 40 Å or more. With those it also tried a start with parallel moments and one with mixed signs. No moment of 0.1 μB stayed that lowers the cell by 3 meV, so the final runs start with no spin.", "tests": "Our sums gave free electrons' exact conductance within 1% in one, two and three dimensions, but they can miscount at a node or a small gap, usually upwards, unless the mesh there is very fine. Several metals' bulk conductances are within about 1% of those that a second code, our DFT code, gave by another method, and CoSi's and CuAl2's within 3%. A finer mesh moved most tested bulks' by at most about 1%. In seven films, of Cu, Ru, Mo, NiAl, MoP, CoSi and NbAs, a cutoff of 600 eV, 5 Å more vacuum, denser k-points or a finer mesh for the bands moved r²SCAN's conductance by at most 1.1%, its excess energy by 0.4% and its work function by 0.03 eV (0.7%). ", "lab_check": "The conductance hasn't been checked against measurements. The work functions missed our check, on 24 clean faces of ten elements, in films of 1.5 nm or more, against Derry, Kern and Worth's recommended values (as arXiv:1902.07811 quotes them). On average r²SCAN's were 0.28 eV (5.9%) off, PBEsol's 0.20 eV (4.2%) and RPBE's 0.41 eV (8.7%), mostly too low, where our mark was 5%. Their changes between faces were 38 to 43% off, against a mark of 35%, though about 89% had the right sign.", "results": {"r²SCAN": {"ballistic_conductance_along": {"[1-10]": {"in_quanta_of_2e2_over_h_per_nm_of_width": 6.96, "per_area_of_the_cross_section_per_fOhm_m2": 0.478, "the_bulk's_per_fOhm_m2": 0.799, "over_the_bulk's": 0.599, "over_the_bare_film's": 0.744, "quanta_with_the_chemical_potential_shifted_by_eV": {"-0.2": 8.35, "-0.1": 7.69, "+0.1": 7.2, "+0.2": 8.01}, "conductivity_over_the_bulk's_if_all_states_had_one_lifetime": 0.366}, "[001]": {"in_quanta_of_2e2_over_h_per_nm_of_width": 5.6, "per_area_of_the_cross_section_per_fOhm_m2": 0.385, "the_bulk's_per_fOhm_m2": 0.793, "over_the_bulk's": 0.485, "over_the_bare_film's": 1.02, "quanta_with_the_chemical_potential_shifted_by_eV": {"-0.2": 5.63, "-0.1": 5.53, "+0.1": 7.21, "+0.2": 7.22}, "conductivity_over_the_bulk's_if_all_states_had_one_lifetime": 0.215}}, "density_of_states_at_the_chemical_potential_per_eV_and_atom_of_the_conductor": 0.412, "the_bulk's_density_of_states": 0.32, "mean_of_the_two_faces'_work_functions_eV": 5.26, "adsorption_energy_eV_per_atom": 0.02}, "PBEsol": {"lengths_scaled_by": 0.9999, "ballistic_conductance_along": {"[1-10]": {"in_quanta_of_2e2_over_h_per_nm_of_width": 7.19, "per_area_of_the_cross_section_per_fOhm_m2": 0.494, "the_bulk's_per_fOhm_m2": 0.804, "over_the_bulk's": 0.615, "over_the_bare_film's": 0.756, "quanta_with_the_chemical_potential_shifted_by_eV": {"-0.2": 8.32, "-0.1": 7.62, "+0.1": 7.44, "+0.2": 7.86}, "conductivity_over_the_bulk's_if_all_states_had_one_lifetime": 0.371}, "[001]": {"in_quanta_of_2e2_over_h_per_nm_of_width": 5.99, "per_area_of_the_cross_section_per_fOhm_m2": 0.412, "the_bulk's_per_fOhm_m2": 0.806, "over_the_bulk's": 0.511, "over_the_bare_film's": 1.07, "quanta_with_the_chemical_potential_shifted_by_eV": {"-0.2": 5.99, "-0.1": 5.46, "+0.1": 7.71, "+0.2": 7.13}, "conductivity_over_the_bulk's_if_all_states_had_one_lifetime": 0.219}}, "density_of_states_at_the_chemical_potential_per_eV_and_atom_of_the_conductor": 0.456, "the_bulk's_density_of_states": 0.337, "mean_of_the_two_faces'_work_functions_eV": 5.24, "adsorption_energy_eV_per_atom": 0.02}, "RPBE": {"lengths_scaled_by": 1.0134, "ballistic_conductance_along": {"[1-10]": {"in_quanta_of_2e2_over_h_per_nm_of_width": 7.11, "per_area_of_the_cross_section_per_fOhm_m2": 0.482, "the_bulk's_per_fOhm_m2": 0.783, "over_the_bulk's": 0.616, "over_the_bare_film's": 0.762, "quanta_with_the_chemical_potential_shifted_by_eV": {"-0.2": 8.13, "-0.1": 7.66, "+0.1": 7.24, "+0.2": 7.55}, "conductivity_over_the_bulk's_if_all_states_had_one_lifetime": 0.365}, "[001]": {"in_quanta_of_2e2_over_h_per_nm_of_width": 6.06, "per_area_of_the_cross_section_per_fOhm_m2": 0.411, "the_bulk's_per_fOhm_m2": 0.787, "over_the_bulk's": 0.522, "over_the_bare_film's": 1.11, "quanta_with_the_chemical_potential_shifted_by_eV": {"-0.2": 5.83, "-0.1": 5.55, "+0.1": 7.76, "+0.2": 7.03}, "conductivity_over_the_bulk's_if_all_states_had_one_lifetime": 0.227}}, "density_of_states_at_the_chemical_potential_per_eV_and_atom_of_the_conductor": 0.492, "the_bulk's_density_of_states": 0.354, "mean_of_the_two_faces'_work_functions_eV": 5.06, "adsorption_energy_eV_per_atom": 0.32}}, "agreement_on_the_conductance_per_area": {"[1-10]": {"range_across_methods_as_percent_of_their_mean": 3, "it_is": "below the bulk's in every method"}, "[001]": {"range_across_methods_as_percent_of_their_mean": 7, "it_is": "below the bulk's in every method"}}, "inside_the_film": {"about": "In r²SCAN. The shares of the conductance along [1-10] weigh each state by its projections on the atoms' spheres, which favour d orbitals.", "layers": 6, "spacings_of_the_top_layers_in_the_bulk_and_here_A": [[1.878, 1.893], [1.878, 1.868], [1.878, 1.875]], "the_cover": {"atoms_per_nm2": 5.0, "height_over_the_conductor's_highest_atom_A": 0.85, "bonds_within_1.25_times_its_shortest_A": {"Si": [1.66, 1.66]}, "percent_of_the_conductance": 3.4}, "percent_of_the_conductance_by_layer_from_the_top": [["CoSi2", 18.7], ["CoSi2", 17.7], ["CoSi2", 12.2], ["CoSi2", 12.6], ["CoSi2", 13.7], ["CoSi2", 21.7]]}, "structure_in_r²SCAN": {"repeat_A": [[3.757, 0.0, 0.0], [0.0, 5.3132, 0.0]], "currents'_directions": {"[1-10]": [1.0, 0.0, 0.0], "[001]": [0.0, 1.0, 0.0]}, "atoms_A": [["Si", 0.001, 3.974, 7.574], ["Si", 0.001, 1.353, 7.574], ["Co", 1.879, 2.663, 7.495], ["Si", 1.879, 1.347, 9.374], ["Si", 1.879, 3.98, 9.374], ["Co", 0.001, 0.007, 9.392], ["Si", 0.001, 3.991, 11.264], ["Si", 0.001, 1.335, 11.264], ["Co", 1.879, 2.663, 11.272], ["Si", 1.879, 1.332, 13.14], ["Si", 1.879, 3.995, 13.14], ["Co", 0.001, 0.007, 13.145], ["Si", 0.001, 3.988, 15.0], ["Si", 0.001, 1.339, 15.0], ["Co", 1.879, 2.663, 15.029], ["Si", 1.879, 1.237, 16.974], ["Si", 1.879, 4.09, 16.974], ["Co", 0.001, 0.007, 16.761], ["N", 1.879, 2.663, 17.821]]}, "notes_on_the_results": {"doubts": ["In r²SCAN the cover is unstable to its molecules at this coverage."]}, "run_times": ["r²SCAN relaxation of a bulk crystal, in VASP, 2 runs (3 atoms): 20 to 49 s each on 16 vCPUs (AMD EPYC).", "r²SCAN bands of a bulk crystal, in VASP (3 atoms): 301 s on 32 vCPUs (AMD EPYC).", "PBEsol relaxation of a bulk crystal, in VASP, 2 runs (3 atoms): 12 to 26 s each on 16 vCPUs (AMD EPYC).", "PBEsol bands of a bulk crystal, in VASP (3 atoms): 138 s on 32 vCPUs (AMD EPYC).", "RPBE relaxation of a bulk crystal, in VASP, 2 runs (3 atoms): 9 to 20 s each on 16 vCPUs (AMD EPYC).", "RPBE bands of a bulk crystal, in VASP (3 atoms): 169 s on 32 vCPUs (AMD EPYC).", "PBEsol relaxation of a film, in VASP, 10 runs (18 to 19 atoms): 112 to 2,483 s each on 16 vCPUs (AMD EPYC, Intel Xeon).", "r²SCAN relaxation of a film, in VASP, 4 runs (18 to 19 atoms): 855 to 1,591 s each on 16 vCPUs (AMD EPYC).", "r²SCAN single point of a film, in VASP, 7 runs (18 to 19 atoms): 668 to 2,874 s each on 16 vCPUs (AMD EPYC, Intel Xeon).", "r²SCAN bands of a film, in VASP, 2 runs (18 to 19 atoms): 6,734 to 8,011 s each on 16 vCPUs (AMD EPYC, Intel Xeon).", "r²SCAN single point of a bulk crystal, in VASP (3 atoms): 218 s on 16 vCPUs (AMD EPYC).", "PBEsol bands of a film, in VASP, 2 runs (18 to 19 atoms): 4,171 to 4,654 s each on 16 vCPUs (Intel Xeon).", "PBEsol single point of a bulk crystal, in VASP (3 atoms): 67 s on 16 vCPUs (AMD EPYC).", "RPBE bands of a film, in VASP, 2 runs (18 to 19 atoms): 4,242 to 4,796 s each on 16 vCPUs (Intel Xeon).", "RPBE single point of a bulk crystal, in VASP (3 atoms): 69 s on 16 vCPUs (AMD EPYC).", "r²SCAN relaxation of a molecule, in VASP, 2 runs (2 atoms): 21 to 35 s each on 16 vCPUs (AMD EPYC).", "r²SCAN single point of a molecule, in VASP (2 atoms): 20 s on 16 vCPUs (AMD EPYC).", "PBEsol single point of a film, in VASP (18 atoms): 315 s on 16 vCPUs (AMD EPYC).", "PBEsol relaxation of a molecule, in VASP, 2 runs (2 atoms): 8 to 25 s each on 16 vCPUs (AMD EPYC, Intel Xeon).", "PBEsol single point of a molecule, in VASP (2 atoms): 11 s on 16 vCPUs (AMD EPYC).", "RPBE single point of a film, in VASP (18 atoms): 236 s on 16 vCPUs (Intel Xeon).", "RPBE relaxation of a molecule, in VASP, 2 runs (2 atoms): 7 to 18 s each on 16 vCPUs (AMD EPYC, Intel Xeon).", "RPBE single point of a molecule, in VASP (2 atoms): 19 s on 16 vCPUs (AMD EPYC)."]}